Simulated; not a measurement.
{"formula": "InGa2As3", "space_group": "Cc", "property": "Bader charges", "method": {"name": "r²SCAN+rVV10, with Bader's analysis of the density", "program": "our DFT code", "known_error": "In our tests on over 100 crystals, our DFT code's and VASP's mean charges of an element differed by 0.01 e in the median, and by about 0.3 e at most, in perchlorates, where our DFT code's match a calculation with all the electrons."}, "notes": ["A Bader charge is not an oxidation state: in a salt it's usually smaller, and in an alloy it also counts how the atoms share the space.", "Our own script averages the atoms' charges, and gives any maximum of the density on a bond between two like atoms of a non-metal or metalloid to those atoms."], "caution": "The crystal's structure or ground state is in some doubt; see the notes after the results.", "values": {"mean_charges_e": {"In": 0.82, "Ga": 0.77, "As": -0.79}, "mean_basin_volumes_Å3": {"In": 22.6, "Ga": 16.8, "As": 29.8}}, "structure": {"cell": {"a": 7.085, "b": 12.293, "c": 7.075, "beta": 109.26}, "sites": [["In", "4a", 0, 0.086, 0], ["Ga", "4a", 0.0003, 0.4169, -0.0001], ["Ga", "4a", 0.4991, 0.246, -0.0007], ["As", "4a", 0.3639, 0.4072, 0.1102], ["As", "4a", 0.3673, 0.24, 0.6302], ["As", "4a", 0.3918, 0.0817, 0.1321]], "relaxed_in": "r²SCAN+rVV10", "starting_structure": "a calculated one from the Alexandria database"}, "ground_state": {"method": "r²SCAN+rVV10", "program": "our DFT code", "energy_above_hull_meV_per_atom": 11, "magnetic_order": "none"}, "notes_on_the_results": {"notes": ["The remaining notes are on the crystal's structure and ground state.", "At its size, the gap in r²SCAN+rVV10 is typically 20 to 40% too narrow, by our tests, and can be under half the real one."]}, "run_times": {"this_property": ["Our DFT code, r²SCAN+rVV10 single point with Bader charges (12 atoms, 135 k-points): 30 s on 16 vCPUs (AMD EPYC)."]}}